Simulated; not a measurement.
{"material": "monolayer HfS₂ on PdBi₂", "family": "contacts to monolayer semiconductors", "design": {"channel": "HfS2", "contact": "PdBi2", "face": null}, "system": "monolayer HfS₂ on PdBi₂", "channel": "HfS₂", "contact": "PdBi₂", "contact_structure": "β", "contact_face": "(001)", "method": "One unstrained sheet on a slab of the contact, relaxed in r²SCAN+rVV10 by our DFT code, with 0.1 eV of Gaussian smearing, from a structure that the learned potential PET-MAD had chosen and relaxed. The free sheet's HSE06 band edges, with spin–orbit shifts from r²SCAN in VASP, are placed by the electrostatic potential at the sheet's innermost atoms. The values are the cells' weighted mean.", "check_against_measurements": {"summary": "Against published spectra of 18 monolayers on clean conductors (such as those of Bruix et al.), hole barriers were 0.20 eV off (root mean square, and 0.64 at worst), and the change from one channel to another 0.13 eV off, while three monolayer transistors' electron barriers (Xing et al. and Liu et al.) were 0.16 to 0.63 eV under the calculated ones. The change from one contact to another is much less sure: in those spectra it was 0.23 eV off, no better than predicting no change (0.20), and in devices, mostly of thicker flakes that were calculated as one sheet, it was 0.34 eV off against 0.42, a gain that rests on one laboratory's series, with only 5 of 14 large calculated changes measured at half their size or more. One more measured contact gave no result, as its relaxation didn't settle. A later comparison, with one spectrum each of MoSSe, WSSe, PtTe₂, phosphorene, arsenene and PbI₂ (such as that of Sakano et al.), was worse: their hole barriers were 0.38 eV off (0.73 for phosphorene), and a change of channel 0.41 eV, against 0.73 for predicting none. Beyond those, only the dichalcogenides of Mo and W, PtSe₂, InSe and GaSe were compared. The other properties, the metallic compounds and most of the other contacts weren't.", "properties": {"electron barrier": {"bar": "missed, with an error of 0.23 eV in a change of contact in spectra, against 0.20 for predicting no change, though it met the bar in devices and, over all the spectra, for a change of channel", "least_change_taken_as_resolved": "0.45 eV"}, "hole barrier": {"bar": "missed, with an error of 0.23 eV in a change of contact in spectra, against 0.20 for predicting no change, though it met the bar in devices and, over all the spectra, for a change of channel", "least_change_taken_as_resolved": "0.45 eV"}}, "failed": {"a barrier's change between two contacts, against spectra": "an error in a change of 0.23 eV, against a bar of 0.40 and 0.20 for predicting no change, though it beat that against devices"}}, "limits": "This is an ideal, clean and static contact to an undoped sheet, unlike a metal that is evaporated straight onto one. The free sheet's edges are moved rigidly, which leaves out the contact's screening of the gap and the mixing of their states. Barriers read from transistors can be far lower. Only pure Fe, Co and Ni have spin, and no charge density wave is looked for, though a contact's free top layer can relax into one. The sheet can shift one thin slab's work function by up to about 0.3 eV.", "definitions": "The electron barrier is the sheet's conduction edge less the Fermi level, and the hole barrier the Fermi level less its valence edge. The spacing is between the two facing planes of atoms. The work of separation parts the two without letting either relax.", "free_sheet": {"structure": "1T", "lattice_A": [3.633, 3.633], "ionisation_energy_eV": 6.946, "electron_affinity_eV": 4.893}, "values": {"electron_barrier_eV": 0.239, "hole_barrier_eV": 1.814, "work_function_of_slab_underside_eV": 3.799, "vacuum_level_change_on_adding_sheet_eV": 1.278, "rigid_work_of_separation_J_per_m2": 0.412, "spacing_between_outer_planes_A": 3.249}, "cells": [{"contact_thickness": "2 layers", "contact_strains": [0.0395, -0.0293], "area_A2": 137.18, "weight": 0.812, "values": {"electron_barrier_eV": 0.236, "hole_barrier_eV": 1.817, "work_function_of_slab_underside_eV": 3.79, "vacuum_level_change_on_adding_sheet_eV": 1.282, "rigid_work_of_separation_J_per_m2": 0.417, "spacing_between_outer_planes_A": 3.231}, "largest_force_eV_per_A": 0.024, "structure_from_learned_potential": {"cell_A": [[-10.9, 0.0, 0.0], [3.633, -12.586, 0.0], [0.0, 0.0, 30.21]], "symbols": ["Hf", "S", "S", "Hf", "S", "S", "Hf", "S", "S", "Hf", "S", "S", "Hf", "S", "S", "Hf", "S", "S", "Hf", "S", "S", "Hf", "S", "S", "Hf", "S", "S", "Hf", "S", "S", "Hf", "S", "S", "Hf", "S", "S", "Bi", "Bi", "Bi", "Bi", "Bi", "Bi", "Bi", "Bi", "Bi", "Bi", "Bi", "Bi", "Pd", "Pd", "Pd", "Pd", "Pd", "Pd", "Pd", "Pd", "Pd", "Pd", "Pd", "Pd", "Bi", "Bi", "Bi", "Bi", "Bi", "Bi", "Bi", "Bi", "Bi", "Bi", "Bi", "Bi", "Bi", "Bi", "Bi", "Bi", "Bi", "Bi", "Bi", "Bi", "Bi", "Bi", "Bi", "Bi", "Pd", "Pd", "Pd", "Pd", "Pd", "Pd", "Pd", "Pd", "Pd", "Pd", "Pd", "Pd", "Bi", "Bi", "Bi", "Bi", "Bi", "Bi", "Bi", "Bi", "Bi", "Bi", "Bi", "Bi"], "positions_A": [[-5.963, -9.705, 21.768], [-5.961, -7.617, 23.209], [-4.139, -8.644, 20.33], [-7.779, -6.556, 21.801], [-7.788, -4.441, 23.196], [-5.968, -5.52, 20.345], [-9.603, -3.405, 21.757], [-9.601, -1.298, 23.157], [-7.787, -2.374, 20.286], [-2.326, -9.702, 21.764], [-2.327, -7.617, 23.209], [-0.506, -8.638, 20.314], [-4.144, -6.553, 21.8], [-4.149, -4.442, 23.199], [-2.333, -5.517, 20.334], [-5.969, -3.404, 21.77], [-5.967, -1.294, 23.164], [-4.156, -2.376, 20.293], [-7.783, -0.262, 21.727], [-7.775, 1.821, 23.172], [-5.959, 0.793, 20.274], [1.305, -9.701, 21.764], [1.302, -7.616, 23.21], [3.126, -8.634, 20.322], [-0.513, -6.553, 21.799], [-0.516, -4.441, 23.196], [1.298, -5.517, 20.336], [-2.334, -3.402, 21.766], [-2.331, -1.295, 23.164], [-0.526, -2.37, 20.281], [-4.149, -0.259, 21.734], [-4.143, 1.825, 23.176], [-2.332, 0.803, 20.272], [-0.519, -0.261, 21.725], [-0.514, 1.822, 23.174], [1.302, 0.802, 20.275], [-6.589, -2.041, 17.056], [-3.286, -1.012, 17.177], [-0.026, 0.006, 17.075], [-5.672, -5.188, 17.007], [-2.394, -4.156, 17.146], [0.864, -3.144, 17.049], [-4.77, -8.344, 17.024], [-1.483, -7.312, 17.176], [1.776, -6.285, 17.041], [-3.859, -11.484, 17.049], [-0.565, -10.462, 17.17], [2.683, -9.44, 17.058], [-7.858, -4.152, 15.398], [-4.382, -3.017, 15.38], [-1.289, -2.099, 15.376], [-6.969, -7.351, 15.39], [-3.461, -6.216, 15.378], [-0.404, -5.288, 15.37], [-6.061, -10.494, 15.409], [-2.565, -9.352, 15.387], [0.493, -8.419, 15.385], [-8.768, -1.034, 15.42], [-5.296, 0.08, 15.4], [1.432, -11.576, 15.383], [-6.605, -2.047, 13.706], [-3.296, -1.005, 13.569], [-0.001, 0.008, 13.684], [-5.69, -5.197, 13.707], [-2.393, -4.154, 13.575], [0.894, -3.139, 13.687], [-4.791, -8.351, 13.707], [-1.49, -7.313, 13.558], [1.798, -6.283, 13.69], [-3.88, -11.492, 13.717], [-0.584, -10.459, 13.578], [2.692, -9.439, 13.689], [-1.817, -12.586, 10.443], [1.514, -11.537, 10.443], [-6.055, -10.488, 10.443], [-4.542, -3.146, 10.443], [-1.211, -2.098, 10.443], [-8.78, -1.049, 10.443], [-3.633, -6.293, 10.443], [-0.303, -5.244, 10.443], [-7.872, -4.195, 10.443], [-2.725, -9.439, 10.443], [0.606, -8.391, 10.443], [-6.964, -7.342, 10.443], [-6.661, -2.098, 8.71], [-3.33, -1.049, 8.71], [0.0, 0.0, 8.71], [-5.753, -5.244, 8.71], [-2.422, -4.195, 8.71], [0.908, -3.146, 8.71], [-4.844, -8.391, 8.71], [-1.514, -7.342, 8.71], [1.817, -6.293, 8.71], [-3.936, -11.537, 8.71], [-0.606, -10.488, 8.71], [2.725, -9.439, 8.71], [-1.817, -12.586, 7.0], [1.514, -11.537, 7.0], [-6.055, -10.488, 7.0], [-4.542, -3.146, 7.0], [-1.211, -2.098, 7.0], [-8.78, -1.049, 7.0], [-3.633, -6.293, 7.0], [-0.303, -5.244, 7.0], [-7.872, -4.195, 7.0], [-2.725, -9.439, 7.0], [0.606, -8.391, 7.0], [-6.964, -7.342, 7.0]]}, "structure_after_dft": {"cell_A": [[-10.9, 0.0, 0.0], [3.633, -12.586, 0.0], [0.0, 0.0, 30.21]], "symbols": ["Hf", "S", "S", "Hf", "S", "S", "Hf", "S", "S", "Hf", "S", "S", "Hf", "S", "S", "Hf", "S", "S", "Hf", "S", "S", "Hf", "S", "S", "Hf", "S", "S", "Hf", "S", "S", "Hf", "S", "S", "Hf", "S", "S", "Bi", "Bi", "Bi", "Bi", "Bi", "Bi", "Bi", "Bi", "Bi", "Bi", "Bi", "Bi", "Pd", "Pd", "Pd", "Pd", "Pd", "Pd", "Pd", "Pd", "Pd", "Pd", "Pd", "Pd", "Bi", "Bi", "Bi", "Bi", "Bi", "Bi", "Bi", "Bi", "Bi", "Bi", "Bi", "Bi", "Bi", "Bi", "Bi", "Bi", "Bi", "Bi", "Bi", "Bi", "Bi", "Bi", "Bi", "Bi", "Pd", "Pd", "Pd", "Pd", "Pd", "Pd", "Pd", "Pd", "Pd", "Pd", "Pd", "Pd", "Bi", "Bi", "Bi", "Bi", "Bi", "Bi", "Bi", "Bi", "Bi", "Bi", "Bi", "Bi"], "positions_A": [[-5.955, -9.71, 21.712], [-5.964, -7.624, 23.164], [-4.132, -8.652, 20.268], [-7.778, -6.561, 21.745], [-7.785, -4.452, 23.153], [-5.963, -5.526, 20.28], [-9.599, -3.412, 21.714], [-9.594, -1.306, 23.12], [-7.784, -2.378, 20.232], [-2.319, -9.713, 21.722], [-2.328, -7.626, 23.171], [-0.502, -8.65, 20.27], [-4.142, -6.564, 21.75], [-4.151, -4.455, 23.159], [-2.33, -5.53, 20.284], [-5.964, -3.413, 21.72], [-5.965, -1.309, 23.126], [-4.149, -2.384, 20.244], [-7.774, -0.268, 21.685], [-7.776, 1.814, 23.133], [-5.95, 0.787, 20.228], [1.313, -9.713, 21.723], [1.308, -7.623, 23.169], [3.127, -8.644, 20.262], [-0.509, -6.564, 21.755], [-0.513, -4.452, 23.159], [1.297, -5.52, 20.276], [-2.33, -3.415, 21.727], [-2.325, -1.307, 23.13], [-0.524, -2.374, 20.237], [-4.139, -0.271, 21.696], [-4.139, 1.814, 23.142], [-2.326, 0.793, 20.228], [-0.509, -0.269, 21.687], [-0.504, 1.816, 23.134], [1.312, 0.792, 20.218], [-6.567, -2.039, 16.981], [-3.298, -1.012, 17.087], [-0.071, 0.005, 17.004], [-5.672, -5.19, 16.964], [-2.402, -4.147, 17.095], [0.842, -3.138, 16.996], [-4.767, -8.344, 16.961], [-1.501, -7.314, 17.094], [1.751, -6.294, 16.978], [-3.867, -11.493, 16.994], [-0.562, -10.465, 17.113], [2.66, -9.442, 16.987], [-7.879, -4.157, 15.314], [-4.353, -3.041, 15.26], [-1.332, -2.137, 15.259], [-6.975, -7.334, 15.296], [-3.445, -6.164, 15.271], [-0.45, -5.29, 15.273], [-6.07, -10.498, 15.311], [-2.541, -9.37, 15.29], [0.443, -8.448, 15.265], [-8.787, -1.03, 15.33], [-5.279, 0.137, 15.278], [1.375, -11.58, 15.254], [-6.604, -2.042, 13.621], [-3.315, -1.016, 13.438], [-0.028, -0.001, 13.583], [-5.705, -5.196, 13.614], [-2.394, -4.16, 13.428], [0.888, -3.142, 13.594], [-4.795, -8.347, 13.618], [-1.511, -7.321, 13.443], [1.782, -6.292, 13.602], [-3.899, -11.494, 13.614], [-0.593, -10.462, 13.426], [2.689, -9.442, 13.588], [-1.817, -12.586, 10.609], [1.514, -11.537, 10.609], [-6.055, -10.488, 10.609], [-4.542, -3.146, 10.609], [-1.211, -2.098, 10.609], [-8.78, -1.049, 10.609], [-3.633, -6.293, 10.609], [-0.303, -5.244, 10.609], [-7.872, -4.195, 10.609], [-2.725, -9.439, 10.609], [0.606, -8.391, 10.609], [-6.964, -7.342, 10.609], [-6.661, -2.098, 8.871], [-3.33, -1.049, 8.871], [0.0, 0.0, 8.871], [-5.753, -5.244, 8.871], [-2.422, -4.195, 8.871], [0.908, -3.146, 8.871], [-4.844, -8.391, 8.871], [-1.514, -7.342, 8.871], [1.817, -6.293, 8.871], [-3.936, -11.537, 8.871], [-0.606, -10.488, 8.871], [2.725, -9.439, 8.871], [-1.817, -12.586, 7.14], [1.514, -11.537, 7.14], [-6.055, -10.488, 7.14], [-4.542, -3.146, 7.14], [-1.211, -2.098, 7.14], [-8.78, -1.049, 7.14], [-3.633, -6.293, 7.14], [-0.303, -5.244, 7.14], [-7.872, -4.195, 7.14], [-2.725, -9.439, 7.14], [0.606, -8.391, 7.14], [-6.964, -7.342, 7.14]]}}, {"contact_thickness": "2 layers", "contact_strains": [0.0007, -0.0447], "area_A2": 205.77, "weight": 0.188, "values": {"electron_barrier_eV": 0.253, "hole_barrier_eV": 1.8, "work_function_of_slab_underside_eV": 3.842, "vacuum_level_change_on_adding_sheet_eV": 1.262, "rigid_work_of_separation_J_per_m2": 0.389, "spacing_between_outer_planes_A": 3.327}, "largest_force_eV_per_A": 0.093, "structure_from_learned_potential": {"cell_A": [[-7.266, 0.0, 0.0], [-1.817, -28.318, 0.0], [0.0, 0.0, 30.708]], "symbols": ["Hf", "S", "S", "Hf", "S", "S", "Hf", "S", "S", "Hf", "S", "S", "Hf", "S", "S", "Hf", "S", "S", "Hf", "S", "S", "Hf", "S", "S", "Hf", "S", "S", "Hf", "S", "S", "Hf", "S", "S", "Hf", "S", "S", "Hf", "S", "S", "Hf", "S", "S", "Hf", "S", "S", "Hf", "S", "S", "Hf", "S", "S", "Hf", "S", "S", "Bi", "Bi", "Bi", "Bi", "Bi", "Bi", "Bi", "Bi", "Bi", "Bi", "Bi", "Bi", "Bi", "Bi", "Bi", "Bi", "Bi", "Bi", "Bi", "Pd", "Pd", "Pd", "Pd", "Pd", "Pd", "Pd", "Pd", "Pd", "Pd", "Pd", "Pd", "Pd", "Pd", "Pd", "Pd", "Pd", "Pd", "Pd", "Bi", "Bi", "Bi", "Bi", "Bi", "Bi", "Bi", "Bi", "Bi", "Bi", "Bi", "Bi", "Bi", "Bi", "Bi", "Bi", "Bi", "Bi", "Bi", "Bi", "Bi", "Bi", "Bi", "Bi", "Bi", "Bi", "Bi", "Bi", "Bi", "Bi", "Bi", "Bi", "Bi", "Bi", "Bi", "Bi", "Bi", "Bi", "Pd", "Pd", "Pd", "Pd", "Pd", "Pd", "Pd", "Pd", "Pd", "Pd", "Pd", "Pd", "Pd", "Pd", "Pd", "Pd", "Pd", "Pd", "Pd", "Bi", "Bi", "Bi", "Bi", "Bi", "Bi", "Bi", "Bi", "Bi", "Bi", "Bi", "Bi", "Bi", "Bi", "Bi", "Bi", "Bi", "Bi", "Bi"], "positions_A": [[-16.288, -52.986, 22.153], [-16.299, -50.881, 23.563], [-14.474, -51.951, 20.687], [-12.655, -52.989, 22.152], [-12.662, -50.882, 23.56], [-10.837, -51.945, 20.681], [-14.482, -49.839, 22.141], [-14.494, -47.749, 23.572], [-12.672, -48.787, 20.684], [-16.308, -46.691, 22.151], [-16.318, -44.616, 23.605], [-14.496, -45.623, 20.704], [-10.847, -49.84, 22.131], [-10.857, -47.752, 23.566], [-9.031, -48.782, 20.674], [-12.678, -46.69, 22.16], [-12.688, -44.614, 23.609], [-10.866, -45.623, 20.718], [-14.502, -43.542, 22.201], [-14.51, -41.469, 23.656], [-12.692, -42.474, 20.76], [-16.327, -40.396, 22.249], [-16.324, -38.316, 23.698], [-14.51, -39.328, 20.812], [-10.873, -43.543, 22.206], [-10.875, -41.469, 23.658], [-9.058, -42.47, 20.765], [-12.691, -40.396, 22.257], [-12.689, -38.313, 23.702], [-10.883, -39.334, 20.812], [-14.507, -37.252, 22.29], [-14.497, -35.15, 23.706], [-12.688, -36.201, 20.835], [-16.311, -34.105, 22.276], [-16.298, -31.994, 23.681], [-14.486, -33.075, 20.819], [-10.872, -37.249, 22.289], [-10.859, -35.15, 23.708], [-9.056, -36.208, 20.833], [-12.675, -34.106, 22.285], [-12.662, -31.992, 23.682], [-10.857, -33.071, 20.812], [-14.482, -30.962, 22.249], [-14.474, -28.84, 23.636], [-12.659, -29.934, 20.782], [-10.844, -30.96, 22.246], [-10.835, -28.84, 23.635], [-9.024, -29.937, 20.767], [-12.655, -27.816, 22.2], [-12.656, -25.697, 23.589], [-10.835, -26.786, 20.722], [-9.019, -27.816, 22.193], [-9.021, -25.698, 23.588], [-7.2, -26.791, 20.72], [-2.095, -20.838, 17.436], [-3.442, -23.815, 17.445], [-4.792, -26.795, 17.436], [-1.007, -10.359, 17.457], [-2.372, -13.345, 17.494], [-3.701, -16.349, 17.553], [-5.051, -19.339, 17.542], [-6.404, -22.332, 17.554], [-7.76, -25.312, 17.544], [-0.016, 0.022, 17.54], [-1.338, -2.967, 17.53], [-2.657, -5.968, 17.54], [-3.962, -8.976, 17.535], [-5.308, -11.969, 17.464], [-6.672, -14.918, 17.42], [-8.009, -17.873, 17.402], [-4.305, -1.45, 17.416], [-5.627, -4.427, 17.39], [-6.944, -7.404, 17.408], [-2.991, -18.509, 15.698], [-4.323, -21.504, 15.721], [-5.675, -24.484, 15.72], [-1.911, -8.106, 15.674], [-3.162, -11.124, 15.67], [-4.445, -14.244, 15.672], [-5.741, -17.184, 15.692], [-7.112, -20.193, 15.706], [-8.477, -23.141, 15.714], [-2.568, -26.136, 15.704], [-2.072, -0.805, 15.688], [-3.378, -3.805, 15.682], [-4.688, -6.821, 15.684], [-6.039, -9.748, 15.681], [-7.518, -12.605, 15.678], [-1.66, -15.54, 15.684], [-7.037, -27.456, 15.702], [-6.552, -2.104, 15.686], [-0.614, -5.117, 15.68], [-2.096, -20.855, 13.944], [-3.448, -23.822, 13.943], [-4.802, -26.794, 13.941], [-1.003, -10.357, 13.882], [-2.362, -13.352, 13.834], [-3.693, -16.364, 13.796], [-5.042, -19.352, 13.833], [-6.396, -22.333, 13.84], [-7.76, -25.298, 13.84], [-0.022, 0.041, 13.817], [-1.344, -2.954, 13.813], [-2.668, -5.959, 13.808], [-3.978, -8.97, 13.81], [-5.315, -11.973, 13.877], [-6.676, -14.933, 13.925], [-8.008, -17.892, 13.952], [-4.313, -1.448, 13.942], [-5.632, -4.424, 13.955], [-6.944, -7.398, 13.942], [-8.557, -23.102, 10.62], [-2.629, -26.083, 10.62], [-2.151, -0.745, 10.62], [-7.506, -12.669, 10.62], [-1.578, -15.65, 10.62], [-2.916, -18.63, 10.62], [-4.255, -21.611, 10.62], [-5.593, -24.592, 10.62], [-6.932, -27.573, 10.62], [-6.454, -2.236, 10.62], [-0.526, -5.216, 10.62], [-1.864, -8.197, 10.62], [-3.203, -11.178, 10.62], [-4.542, -14.159, 10.62], [-5.88, -17.14, 10.62], [-7.219, -20.121, 10.62], [-3.49, -3.726, 10.62], [-4.828, -6.707, 10.62], [-6.167, -9.688, 10.62], [-2.104, -20.866, 8.8], [-3.442, -23.847, 8.8], [-4.781, -26.828, 8.8], [-1.052, -10.433, 8.8], [-2.39, -13.414, 8.8], [-3.729, -16.395, 8.8], [-5.067, -19.376, 8.8], [-6.406, -22.356, 8.8], [-7.744, -25.337, 8.8], [0.0, 0.0, 8.8], [-1.339, -2.981, 8.8], [-2.677, -5.962, 8.8], [-4.016, -8.943, 8.8], [-5.354, -11.924, 8.8], [-6.693, -14.904, 8.8], [-8.031, -17.885, 8.8], [-4.302, -1.49, 8.8], [-5.641, -4.471, 8.8], [-6.98, -7.452, 8.8], [-8.557, -23.102, 7.0], [-2.629, -26.083, 7.0], [-2.151, -0.745, 7.0], [-7.506, -12.669, 7.0], [-1.578, -15.65, 7.0], [-2.916, -18.63, 7.0], [-4.255, -21.611, 7.0], [-5.593, -24.592, 7.0], [-6.932, -27.573, 7.0], [-6.454, -2.236, 7.0], [-0.526, -5.216, 7.0], [-1.864, -8.197, 7.0], [-3.203, -11.178, 7.0], [-4.542, -14.159, 7.0], [-5.88, -17.14, 7.0], [-7.219, -20.121, 7.0], [-3.49, -3.726, 7.0], [-4.828, -6.707, 7.0], [-6.167, -9.688, 7.0]]}, "structure_after_dft": {"cell_A": [[-7.266, 0.0, 0.0], [-1.817, -28.318, 0.0], [0.0, 0.0, 30.708]], "symbols": ["Hf", "S", "S", "Hf", "S", "S", "Hf", "S", "S", "Hf", "S", "S", "Hf", "S", "S", "Hf", "S", "S", "Hf", "S", "S", "Hf", "S", "S", "Hf", "S", "S", "Hf", "S", "S", "Hf", "S", "S", "Hf", "S", "S", "Hf", "S", "S", "Hf", "S", "S", "Hf", "S", "S", "Hf", "S", "S", "Hf", "S", "S", "Hf", "S", "S", "Bi", "Bi", "Bi", "Bi", "Bi", "Bi", "Bi", "Bi", "Bi", "Bi", "Bi", "Bi", "Bi", "Bi", "Bi", "Bi", "Bi", "Bi", "Bi", "Pd", "Pd", "Pd", "Pd", "Pd", "Pd", "Pd", "Pd", "Pd", "Pd", "Pd", "Pd", "Pd", "Pd", "Pd", "Pd", "Pd", "Pd", "Pd", "Bi", "Bi", "Bi", "Bi", "Bi", "Bi", "Bi", "Bi", "Bi", "Bi", "Bi", "Bi", "Bi", "Bi", "Bi", "Bi", "Bi", "Bi", "Bi", "Bi", "Bi", "Bi", "Bi", "Bi", "Bi", "Bi", "Bi", "Bi", "Bi", "Bi", "Bi", "Bi", "Bi", "Bi", "Bi", "Bi", "Bi", "Bi", "Pd", "Pd", "Pd", "Pd", "Pd", "Pd", "Pd", "Pd", "Pd", "Pd", "Pd", "Pd", "Pd", "Pd", "Pd", "Pd", "Pd", "Pd", "Pd", "Bi", "Bi", "Bi", "Bi", "Bi", "Bi", "Bi", "Bi", "Bi", "Bi", "Bi", "Bi", "Bi", "Bi", "Bi", "Bi", "Bi", "Bi", "Bi"], "positions_A": [[-16.288, -52.984, 22.162], [-16.3, -50.878, 23.571], [-14.475, -51.953, 20.686], [-12.654, -52.986, 22.159], [-12.665, -50.88, 23.565], [-10.836, -51.946, 20.683], [-14.488, -49.837, 22.134], [-14.5, -47.749, 23.574], [-12.678, -48.781, 20.675], [-16.317, -46.691, 22.147], [-16.321, -44.622, 23.611], [-14.505, -45.615, 20.696], [-10.852, -49.837, 22.132], [-10.862, -47.751, 23.566], [-9.038, -48.779, 20.666], [-12.688, -46.689, 22.15], [-12.693, -44.619, 23.618], [-10.876, -45.612, 20.709], [-14.509, -43.545, 22.205], [-14.504, -41.479, 23.68], [-12.696, -42.464, 20.764], [-16.323, -40.397, 22.275], [-16.312, -38.322, 23.737], [-14.505, -39.322, 20.833], [-10.877, -43.543, 22.207], [-10.874, -41.478, 23.684], [-9.064, -42.457, 20.771], [-12.69, -40.399, 22.276], [-12.678, -38.322, 23.737], [-10.876, -39.329, 20.833], [-14.493, -37.251, 22.323], [-14.482, -35.156, 23.752], [-12.673, -36.197, 20.863], [-16.298, -34.106, 22.316], [-16.284, -31.995, 23.729], [-14.474, -33.074, 20.856], [-10.862, -37.252, 22.32], [-10.845, -35.157, 23.754], [-9.043, -36.204, 20.865], [-12.66, -34.106, 22.327], [-12.65, -31.993, 23.727], [-10.843, -33.073, 20.846], [-14.469, -30.958, 22.283], [-14.462, -28.836, 23.672], [-12.645, -29.94, 20.809], [-10.831, -30.961, 22.288], [-10.827, -28.837, 23.669], [-9.012, -29.943, 20.797], [-12.647, -27.811, 22.219], [-12.651, -25.693, 23.608], [-10.825, -26.791, 20.734], [-9.012, -27.814, 22.22], [-9.018, -25.694, 23.607], [-7.195, -26.797, 20.734], [-2.096, -20.845, 17.423], [-3.452, -23.822, 17.437], [-4.811, -26.807, 17.42], [-1.018, -10.393, 17.435], [-2.342, -13.393, 17.469], [-3.694, -16.386, 17.456], [-5.052, -19.372, 17.444], [-6.417, -22.336, 17.443], [-7.758, -25.31, 17.448], [-0.031, 0.039, 17.48], [-1.343, -2.958, 17.48], [-2.687, -5.947, 17.473], [-3.987, -8.961, 17.446], [-5.323, -11.94, 17.442], [-6.659, -14.899, 17.4], [-8.003, -17.874, 17.415], [-4.323, -1.467, 17.433], [-5.65, -4.442, 17.403], [-6.963, -7.42, 17.418], [-2.922, -18.59, 15.613], [-4.274, -21.592, 15.616], [-5.616, -24.533, 15.619], [-1.876, -8.114, 15.613], [-3.166, -11.221, 15.619], [-4.441, -14.174, 15.62], [-5.805, -17.175, 15.613], [-7.187, -20.126, 15.613], [-8.567, -23.103, 15.62], [-2.638, -26.06, 15.637], [-2.138, -0.764, 15.626], [-3.436, -3.714, 15.622], [-4.774, -6.756, 15.612], [-6.101, -9.712, 15.614], [-7.508, -12.61, 15.617], [-1.59, -15.612, 15.616], [-7.007, -27.542, 15.626], [-6.53, -2.124, 15.632], [-0.614, -5.168, 15.622], [-2.102, -20.841, 13.821], [-3.455, -23.822, 13.815], [-4.809, -26.809, 13.845], [-1.02, -10.391, 13.818], [-2.345, -13.39, 13.781], [-3.694, -16.381, 13.78], [-5.051, -19.372, 13.787], [-6.413, -22.343, 13.792], [-7.76, -25.317, 13.806], [-0.034, 0.039, 13.788], [-1.348, -2.953, 13.785], [-2.691, -5.94, 13.778], [-3.989, -8.96, 13.8], [-5.325, -11.939, 13.805], [-6.658, -14.899, 13.844], [-8.008, -17.867, 13.821], [-4.328, -1.468, 13.836], [-5.655, -4.44, 13.87], [-6.963, -7.419, 13.832], [-8.557, -23.102, 10.67], [-2.629, -26.083, 10.67], [-2.151, -0.745, 10.67], [-7.506, -12.669, 10.67], [-1.578, -15.65, 10.67], [-2.916, -18.63, 10.67], [-4.255, -21.611, 10.67], [-5.593, -24.592, 10.67], [-6.932, -27.573, 10.67], [-6.454, -2.236, 10.67], [-0.526, -5.216, 10.67], [-1.864, -8.197, 10.67], [-3.203, -11.178, 10.67], [-4.542, -14.159, 10.67], [-5.88, -17.14, 10.67], [-7.219, -20.121, 10.67], [-3.49, -3.726, 10.67], [-4.828, -6.707, 10.67], [-6.167, -9.688, 10.67], [-2.104, -20.866, 8.852], [-3.442, -23.847, 8.852], [-4.781, -26.828, 8.852], [-1.052, -10.433, 8.852], [-2.39, -13.414, 8.852], [-3.729, -16.395, 8.852], [-5.067, -19.376, 8.852], [-6.406, -22.356, 8.852], [-7.744, -25.337, 8.852], [0.0, 0.0, 8.852], [-1.339, -2.981, 8.852], [-2.677, -5.962, 8.852], [-4.016, -8.943, 8.852], [-5.354, -11.924, 8.852], [-6.693, -14.904, 8.852], [-8.031, -17.885, 8.852], [-4.302, -1.49, 8.852], [-5.641, -4.471, 8.852], [-6.98, -7.452, 8.852], [-8.557, -23.102, 7.044], [-2.629, -26.083, 7.044], [-2.151, -0.745, 7.044], [-7.506, -12.669, 7.044], [-1.578, -15.65, 7.044], [-2.916, -18.63, 7.044], [-4.255, -21.611, 7.044], [-5.593, -24.592, 7.044], [-6.932, -27.573, 7.044], [-6.454, -2.236, 7.044], [-0.526, -5.216, 7.044], [-1.864, -8.197, 7.044], [-3.203, -11.178, 7.044], [-4.542, -14.159, 7.044], [-5.88, -17.14, 7.044], [-7.219, -20.121, 7.044], [-3.49, -3.726, 7.044], [-4.828, -6.707, 7.044], [-6.167, -9.688, 7.044]]}}], "notes_on_the_results": {"notes": ["in the first cell, the contact's top layer has distorted, by up to 0.21 Å, as in a charge density wave that fits this cell or by the sheet's pull, while the slab's bottom was held flat, so the barriers and the step in the vacuum level include any change that this makes in the contact", "in the second cell, the contact's top layer has distorted, by up to 0.12 Å, as in a charge density wave that fits this cell or by the sheet's pull, while the slab's bottom was held flat, so the barriers and the step in the vacuum level include any change that this makes in the contact", "in the slab's own method the sheet's conduction edge lies at +0.05 eV from the Fermi level, so with 0.1 eV of smearing electrons enter that band and hold the Fermi level there; the electron barrier uses HSE06's edge with its spin–orbit shift, which lies at +0.19 eV from that one"]}, "run_times": ["starting structure from the learned potential PET-MAD, 2 runs (108 to 168 atoms): 61 to 95 s each on 16 vCPUs (AMD EPYC).", "r²SCAN+rVV10 relaxation in our DFT code, 2 runs (108 to 168 atoms): 1,325 to 5,740 s each on 60 vCPUs (Intel Xeon).", "r²SCAN+rVV10 single point in our DFT code, 2 runs (108 to 168 atoms): 164 to 635 s each on 60 vCPUs (AMD EPYC).", "r²SCAN+rVV10 single points on the whole and its two parts in our DFT code, 2 runs (108 to 168 atoms): 163 to 763 s each on 60 vCPUs (AMD EPYC, Intel Xeon)."]}